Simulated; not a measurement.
{"formula": "CaLa3Mg4", "space_group": "Pmmm", "property": "plasma frequency and Fermi velocity", "method": {"name": "r²SCAN", "program": "The DFT code and BoltzTraP2 26.3.1", "known_error": "In our tests on 28 metals, its plasma frequencies missed the measured ones by 13% in the median and were mostly too high, most of all in the magnets Fe and FeSn, at 1.7 and 2.6 times the measured."}, "notes": ["BoltzTraP2 interpolated the bands from 2536 irreducible k-points. The sums over the Fermi surface are at 300 K, without spin–orbit coupling. The plasma frequency is Drude's, unscreened. All electrons are taken to have one mean free path λ, which isn't calculated. Correlations that make electrons heavier are left out."], "values": {"plasma_frequency_eV": 2.36, "rms_fermi_velocity_1e5_m_per_s": 2.77, "resistivity_times_mean_free_path_1e-16_ohm_m2": 26.2, "lowest_plasma_frequency_eV": 1.95, "highest_plasma_frequency_eV": 2.66, "resistivity_times_mean_free_path_along_best_axis_1e-16_ohm_m2": 23.1, "resistivity_times_mean_free_path_along_worst_axis_1e-16_ohm_m2": 34.4}, "structure": {"cell": {"a": 3.994, "b": 5.634, "c": 11.231}, "sites": [["Ca", "1a", 0, 0, 0], ["La", "1c", 0, 0, 0.5], ["La", "2r", 0, 0.5, 0.2534], ["Mg", "1f", 0.5, 0.5, 0], ["Mg", "1h", 0.5, 0.5, 0.5], ["Mg", "2s", 0.5, 0, 0.2485]], "relaxed_in": "r²SCAN", "starting_structure": "a calculated one from the Alexandria database"}, "ground_state": {"method": "r²SCAN", "program": "dft", "energy_above_hull_meV_per_atom": 12, "magnetic_order": "none"}, "notes_on_the_results": {"notes": ["The plasma frequency is 2.66 eV along a, 2.41 along c and 1.95 along b, with a root mean square of 2.36. On their own k-mesh, these sums have 0.88 states per eV and atom at the Fermi level.", "The resistivity times λ is 23.1 × 10⁻¹⁶ Ω m² along a, 23.7 along c and 34.4 along b, with a harmonic mean of 26.2."]}, "run_times": {"this_property": ["r²SCAN single point with band energies (8 atoms, 180 k-points, bands at 64 k-points): 24 s on 4 vCPUs (AMD EPYC).", "r²SCAN single point with band energies, 8 runs (8 atoms, 180 k-points): from 11 s (bands at 159 k-points) to 65 s (bands at 2,536 k-points) on 16 vCPUs (AMD EPYC), summing to 3.1 min.", "BoltzTraP2, band interpolation and Boltzmann transport, 5 runs (8 atoms, 9 bands): from 4 s (64 irreducible k-points) to 25 s (2,536 irreducible k-points) on 4 vCPUs (AMD EPYC), summing to 46 s.", "Together these used 55 vCPU-minutes."]}}